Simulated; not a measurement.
{"formula": "CdCr2SeS3", "space_group": "Imm2", "property": "Bader charges", "method": {"name": "r²SCAN, with Bader's analysis of the density", "program": "our DFT code", "known_error": "In our tests on over 100 crystals, our DFT code's and VASP's mean charges of an element differed by 0.01 e in the median, and by about 0.3 e at most, in perchlorates, where our DFT code's match a calculation with all the electrons."}, "notes": ["Sites are numbered by element in the order of the structure's list, and are given only where an element's atoms differ by 0.05 e or more.", "A Bader charge is not an oxidation state: in a salt it's usually smaller, and in an alloy it also counts how the atoms share the space.", "Our own script averages the atoms' charges, and gives any maximum of the density on a bond between two like atoms of a non-metal or metalloid to those atoms.", "The remaining notes are on the crystal's structure and ground state.", "r²SCAN can choose the wrong magnetic order, or give one to a crystal that really has none."], "caution": "The crystal's structure or ground state is in some doubt; see the notes after the results.", "values": {"mean_charges_e": {"Cd": 0.91, "Cr": 1.39, "Se": -0.82, "S": -0.96}, "charges_of_unlike_sites_e": {"Cd1": 0.87, "Cd2": 0.95}, "mean_basin_volumes_Å3": {"Cd": 20.3, "Cr": 10.2, "Se": 27.2, "S": 24.4}}, "structure": {"cell": {"a": 7.343, "b": 7.386, "c": 10.411}, "sites": [["Cd", "2a", 0, 0, 0], ["Cd", "2b", 0, 0.5, 0.275], ["Cr", "4c", 0.2484, 0, 0.3991], ["Cr", "4d", 0, 0.2436, 0.645], ["Se", "4c", 0.2731, 0, 0.1565], ["S", "4c", 0.2217, 0, 0.6327], ["S", "4d", 0, 0.2173, 0.413], ["S", "4d", 0, 0.286, 0.877]], "relaxed_in": "r²SCAN", "starting_structure": "a calculated one from the Materials Project"}, "ground_state": {"method": "r²SCAN", "program": "our DFT code", "energy_above_hull_meV_per_atom": 8, "magnetic_order": "ferromagnetic"}, "notes_on_the_results": {"notes": ["The remaining notes are on the crystal's structure and ground state.", "Without a U, the gap in r²SCAN of a compound with moments on an open d shell can be several times too narrow."]}, "run_times": {"this_property": ["Our DFT code, r²SCAN single point with Bader charges (14 atoms, 128 k-points, spin-polarised): 34 s on 16 vCPUs (Intel Xeon)."]}}